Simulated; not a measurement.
{"formula": "Ni5RhPt4", "space_group": "P4/mmm", "property": "magnetic moments under pressure", "method": {"name": "r²SCAN, from cells of slightly less and more volume with the shape and atoms relaxed, at 0 K", "program": "dft", "known_error": "In our tests of r²SCAN on three strongly magnetic metals, the net moment's fall with pressure was within 12% of the measured one in two of them, but three times too small in YFe₂, and in 29 crystals whose d ln m/d ln V was 1 or more, another meta-GGA found no magnetic order in half, and typically differed by a factor of two in the rest."}, "notes": ["The values leave out spin–orbit coupling.", "The remaining notes are on the crystal's structure and ground state.", "The magnetic orders were compared without spin–orbit coupling, which is strong on Rh, and can change which is lowest.", "r²SCAN can give a metal moments that are too large, or that the real one lacks, and can choose the wrong order."], "structure": {"cell": {"a": 2.694, "c": 17.907}, "sites": [["Ni", "1a", 0, 0, 0], ["Ni", "2g", 0, 0, 0.201], ["Ni", "2g", 0, 0, 0.4029], ["Rh", "1d", 0.5, 0.5, 0.5], ["Pt", "2h", 0.5, 0.5, 0.1008], ["Pt", "2h", 0.5, 0.5, 0.3009]], "relaxed_in": "r²SCAN", "starting_structure": "a calculated one from the Alexandria database"}, "values": {"log_moment_slope_with_log_volume": 0.96, "hydrostatic_bulk_modulus_GPa": 232}, "ground_state": {"method": "r²SCAN", "program": "dft", "energy_above_hull_meV_per_atom": 14, "magnetic_order": "ferromagnetic"}, "notes_on_the_results": {"notes": ["With 2% less and more volume (steps of 0.02 in ln V), and the shape and atoms relaxed, in the same magnetic order, the pressure changes by +4.88 and −4.40 GPa, which is a bulk modulus of 232 GPa. Each 1% of volume changes a by 0.30% and c by 0.39%.", "The integral of the spin density's size, which is 0.81 μB per atom, changes by −1.94% when squeezed and by +1.89% when stretched, so d ln m/d ln V is 0.96. The net moment changes by −0.124 and +0.122 μB per formula unit."]}, "run_times": {"this_property": ["r²SCAN relaxation in a fixed cell, 5 runs (10 atoms, 676 k-points, spin-polarised): from 14 s (2 steps) to 34 s (3 steps) on 16 vCPUs, summing to 1.8 min."]}}